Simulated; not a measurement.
{"material": "amorphous Hf₅₇Al₃₆Zr₇ oxide", "family": "amorphous high-κ oxides", "design": {"base": "Hf", "second": "Al", "second_percent": 36, "third": "Zr", "third_percent": 7, "fourth": null, "fourth_percent": 0, "nitrogen": 0}, "nominal_atomic_percent": {"Al": 12.77, "Hf": 20.21, "O": 64.54, "Zr": 2.48}, "method": "One cell of this glass, which learned potentials quenched from the melt and DFT then relaxed. One cell's values scatter about the glass's. Springs kept the hot anions from pairing. So fast a quench leaves more disorder than a real glass has, and the composition may really crystallise or unmix. VASP then calculated the cells in r²SCAN+rVV10 at one k-point, without spin. A cell counts as relaxed if no force is over 0.15 eV/Å. A learned potential proposes how the ions follow a strain or a field, and directions in which it slides are pinned. That can leave one cell's modulus a fifth too high. The moduli are Voigt's averages, an upper bound. Neighbours are counted within 1.32 times the cation's usual distance to its three nearest anions, and their means are over the cations. The mean bond length averages each kind of bond's median. The formation energy is from the elements' crystals and molecules, whose runs had their own cutoff and k-meshes, with no correction. The electrons' responses are plain r²SCAN's. The spectrum is of independent electrons on a finer mesh, with the empty bands raised by HSE06's shift. Tauc's line is fitted where α is 30,000 to 200,000 per cm, and no gap is given where it ends well below the cells' lowest transitions. The index is at 633 nm, from ε∞ in a finite field, with that spectrum's dispersion.", "check_against_measurements": {"summary": "Against measurements on dense films and bulk glasses of oxides and oxynitrides, this method's mean error, and its root-mean-square error in a change, were: density 1% low and 5% (45 cases); Young's modulus 18% low and 21% (29 cases); index 1% high and 3% (34 cases); dielectric constant κ 3% low and 37% (76 cases); Tauc gap 13% low and 23% (31 cases, and 1 with no value). Over amorphous materials of all sorts, they were 1% high and 2% for 50 bond lengths, and 1% high and 13% for 53 coordination numbers. No formation energy or thermal conductivity was compared.", "properties": {"density": {"bar": "met", "least_change_taken_as_resolved": "12%"}, "Young's modulus": {"bar": "missed, with an error in a change of 21% (23% among films), against a bar of 11% and 64% for predicting no change", "least_change_taken_as_resolved": "26%"}, "refractive index": {"bar": "missed, with an error in a change of 4.1% among films, against a bar of 3.5% and 19% for predicting no change", "least_change_taken_as_resolved": "7%"}, "dielectric constant κ": {"bar": "missed, with an error in a change of 37% (45% among films), against a bar of 15% and 90% for predicting no change", "least_change_taken_as_resolved": "57%"}, "Tauc gap": {"bar": "missed, with an error in a change of 23%, against a bar of 9% and 39% for predicting no change", "least_change_taken_as_resolved": "26%"}, "mean bond length": {"bar": "missed, with an error in a change of 2.7% among films, against a bar of 2% and 22% for predicting no change", "least_change_taken_as_resolved": "4%"}, "mean coordination number": {"bar": "missed, with an error in a change of 13% (15% among films), against a bar of 10% and 69% for predicting no change", "least_change_taken_as_resolved": "17%"}}}, "atoms_in_the_cell": {"Al": 12, "Hf": 20, "O": 64, "Zr": 3}, "density_g_per_cm3": 7.377, "youngs_modulus_gpa": 144.89, "mean_coordination": 5.8, "mean_bond_length_angstrom": 2.023, "formation_energy_ev_per_atom": -3.559, "static_dielectric_constant": 19.674, "refractive_index": 1.994, "tauc_gap_ev": 5.463, "bulk_modulus_gpa": 143.621, "shear_modulus_gpa": 54.394, "electronic_dielectric_constant": 3.872, "hse06_gap_between_levels_at_gamma_ev": 5.195, "failures": [], "structure_from_the_learned_potential": {"cubic_cell_side_angstrom": 10.58, "positions_angstrom": {"Al": [[8.735, 6.697, 0.675], [7.848, 1.047, 2.668], [3.932, 8.427, 0.035], [0.302, 2.129, 1.766], [7.775, 2.598, 5.402], [0.074, 1.275, 4.412], [6.832, 9.388, 0.526], [7.017, 8.419, 5.777], [2.685, 8.893, 4.603], [2.702, 2.928, 5.088], [2.482, 3.274, 8.079], [10.409, 2.799, 6.882]], "Hf": [[8.179, 8.256, 8.433], [4.819, 0.167, 5.525], [4.616, 3.448, 10.53], [3.592, 5.56, 3.535], [7.132, 4.252, 7.649], [0.074, 5.206, 3.137], [5.596, 6.25, 1.212], [1.473, 7.939, 8.824], [5.712, 8.876, 3.253], [3.852, 0.215, 9.029], [7.582, 5.554, 3.851], [1.972, 5.643, 6.213], [9.959, 5.502, 8.366], [6.842, 1.077, 8.613], [1.252, 0.188, 6.979], [10.352, 8.128, 5.38], [2.896, 0.616, 2.012], [10.428, 0.449, 9.912], [4.726, 6.855, 8.008], [1.891, 5.341, 0.582]], "O": [[5.339, 4.98, 8.128], [4.685, 7.074, 2.837], [5.421, 8.511, 1.172], [5.759, 4.661, 3.12], [3.696, 8.739, 8.802], [7.477, 6.497, 1.929], [2.836, 3.911, 9.708], [9.44, 6.246, 4.368], [7.304, 10.015, 2.117], [6.013, 10.226, 9.836], [9.489, 2.352, 5.373], [1.264, 2.025, 5.767], [1.864, 6.19, 2.54], [2.745, 6.658, 7.808], [9.587, 2.079, 0.373], [1.331, 4.529, 4.601], [3.836, 5.089, 1.198], [3.529, 10.17, 0.393], [2.315, 9.408, 2.912], [6.609, 9.9, 4.949], [8.477, 10.343, 8.948], [4.116, 2.253, 1.46], [7.307, 4.338, 5.51], [8.818, 4.304, 2.635], [0.997, 5.944, 9.532], [7.004, 1.792, 4.082], [1.45, 1.616, 3.203], [6.987, 2.187, 6.901], [3.107, 3.876, 6.561], [4.86, 6.904, 10.003], [10.478, 1.389, 8.003], [6.231, 8.038, 7.318], [0.771, 3.904, 1.58], [10.3, 6.601, 1.478], [4.696, 0.256, 3.152], [9.12, 3.848, 7.543], [5.25, 0.183, 7.46], [7.767, 8.006, 10.464], [1.481, 10.081, 9.049], [9.964, 7.682, 8.967], [0.924, 4.05, 7.661], [1.342, 1.157, 0.68], [7.421, 2.893, 9.319], [2.829, 10.285, 5.746], [0.075, 10.32, 5.309], [8.628, 8.537, 6.443], [10.183, 8.596, 3.434], [6.261, 4.533, 0.345], [0.107, 6.385, 6.71], [10.346, 9.459, 0.578], [9.588, 1.337, 2.886], [3.822, 6.034, 5.394], [8.931, 5.208, 10.305], [7.977, 6.141, 8.012], [4.34, 2.016, 5.067], [4.981, 1.931, 9.335], [1.708, 7.483, 4.929], [3.433, 3.579, 3.573], [6.847, 7.393, 4.383], [6.926, 2.21, 1.649], [2.674, 1.509, 8.022], [2.309, 7.656, 0.307], [0.916, 8.775, 7.054], [4.416, 8.758, 4.787]], "Zr": [[5.242, 2.602, 3.198], [0.732, 8.382, 1.905], [8.141, 3.516, 0.611]]}}, "structure_relaxed_by_dft": {"cubic_cell_side_angstrom": 10.533, "positions_angstrom": {"Al": [[8.679, 6.674, 0.761], [7.763, 1.062, 2.704], [4.045, 8.361, 10.447], [0.321, 2.095, 1.795], [7.663, 2.619, 5.383], [0.028, 1.297, 4.437], [6.849, 9.335, 0.486], [6.933, 8.44, 5.755], [2.727, 8.87, 4.587], [2.486, 2.957, 4.825], [2.448, 3.208, 7.974], [10.301, 2.772, 6.9]], "Hf": [[8.007, 8.207, 8.409], [4.822, 0.275, 5.358], [4.752, 3.543, 10.214], [3.523, 5.832, 3.835], [7.054, 4.223, 7.657], [0.078, 5.214, 3.11], [5.545, 6.237, 1.227], [1.408, 7.906, 8.886], [5.738, 8.859, 3.195], [3.8, 0.13, 8.866], [7.556, 5.587, 3.879], [1.928, 5.577, 6.328], [9.86, 5.5, 8.382], [6.751, 1.04, 8.575], [1.246, 0.164, 6.905], [10.3, 8.062, 5.404], [3.004, 0.62, 1.93], [10.376, 0.394, 9.867], [4.617, 6.724, 7.837], [1.961, 5.196, 0.554]], "O": [[5.2, 4.743, 8.351], [4.564, 7.128, 2.823], [5.441, 8.472, 1.15], [5.737, 4.814, 3.176], [3.673, 8.608, 8.634], [7.419, 6.576, 2.003], [2.799, 3.796, 9.616], [9.425, 6.25, 4.385], [7.317, 9.992, 2.063], [6.009, 9.924, 9.609], [9.371, 2.372, 5.381], [1.167, 2.032, 5.776], [1.893, 6.145, 2.479], [2.631, 6.461, 8.009], [9.559, 2.015, 0.373], [1.296, 4.535, 4.62], [3.905, 5.036, 1.002], [3.571, 10.102, 0.315], [2.382, 9.391, 2.898], [6.643, 9.924, 4.875], [8.443, 10.323, 9.007], [4.107, 2.314, 1.403], [7.236, 4.356, 5.544], [8.761, 4.318, 2.642], [0.857, 5.932, 9.636], [6.848, 1.856, 4.07], [1.487, 1.758, 3.287], [6.919, 2.177, 6.891], [3.02, 3.807, 6.428], [4.997, 6.885, 9.88], [10.435, 1.355, 8.003], [6.162, 7.98, 7.268], [0.747, 3.861, 1.575], [10.22, 6.584, 1.562], [4.742, 0.19, 3.061], [9.025, 3.784, 7.648], [5.224, 0.223, 7.324], [7.833, 7.98, 10.448], [1.518, 10.038, 8.947], [9.865, 7.655, 8.747], [0.884, 4.043, 7.654], [1.317, 1.04, 0.767], [7.2, 2.898, 9.339], [2.824, 10.299, 5.659], [10.528, 10.275, 5.319], [8.566, 8.493, 6.405], [10.368, 8.513, 3.46], [6.32, 4.527, 0.505], [0.068, 6.307, 6.662], [10.509, 9.192, 0.387], [9.532, 1.34, 2.911], [4.019, 6.108, 5.82], [8.855, 5.217, 10.294], [7.834, 6.094, 8.016], [4.124, 2.038, 4.758], [4.942, 1.738, 9.394], [1.948, 7.279, 4.849], [3.406, 3.895, 3.529], [6.787, 7.378, 4.397], [6.915, 2.214, 1.647], [2.675, 1.479, 7.908], [2.433, 7.583, 0.27], [1.067, 8.646, 6.943], [4.465, 8.776, 4.793]], "Zr": [[5.16, 2.825, 3.077], [0.904, 8.255, 1.87], [8.146, 3.496, 0.654]]}}, "run_times": ["melt and quench on the learned potential PET-MAD-S 1.6 (with VASP's single points, to correct its pressure), 6 runs (99 to 104 atoms): 6,764 to 10,168 s each on 4 vCPUs (AMD EPYC).", "r²SCAN+rVV10 relaxation in VASP, 6 runs (99 to 104 atoms): 363 to 1,380 s each on 16 vCPUs (AMD EPYC, Intel Xeon).", "r²SCAN response to a field in VASP, 4 runs (99 to 104 atoms): 1,515 to 2,957 s each on 16 vCPUs (AMD EPYC).", "r²SCAN+rVV10 force constants in VASP, 4 runs (99 to 104 atoms): 674 to 920 s each on 16 vCPUs (AMD EPYC, Intel Xeon).", "r²SCAN+rVV10 elastic constants in VASP, 6 runs (99 to 104 atoms): 789 to 1,948 s each on 16 vCPUs (AMD EPYC, Intel Xeon).", "HSE06 levels in VASP, 4 runs (99 to 104 atoms): 140 to 314 s each on 16 vCPUs (AMD EPYC, Intel Xeon).", "r²SCAN optical spectrum in VASP, 4 runs (99 to 104 atoms): 395 to 985 s each on 16 vCPUs (AMD EPYC, Intel Xeon).", "r²SCAN response to a field in VASP (again, by damped steps, as the Born charges had missed their sum rule) (104 atoms): 3,103 s on 16 vCPUs (Intel Xeon)."]}